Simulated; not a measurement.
{"formula": "NbW3(PO4)6", "space_group": "P1", "property": "relaxed structure and formation energy", "method": {"name": "r²SCAN+U (U = 3 eV on W)", "program": "dft", "known_error": "On oxides and halides with a U in our tests, it missed measured formation enthalpies by 0.03 eV per atom and volumes by 1% on average. Its competing phases and elements may have used any of our builds. Put on one zero, their energies agreed within 0.13 meV per atom in nine of ten, but about one magnetic run in fifty ended in another state."}, "notes": ["DFT took every step of the relaxation. No distortion of lower symmetry was looked for, except any that an order of spins or orbitals brings, so the crystal may be unstable against one.", "The values with spin–orbit coupling rest on a further run, with no atom moved and the spins started along c. All the others leave it out.", "The hull is built from a list of measured and predicted phases of these elements, in the same method. Most of those were relaxed by a learned potential and then loosely by DFT, which in a few left the potential's cell as it was.", "The energies of the metals with a U, and of O₂, F₂ and Cl₂, each have a shift that is fitted to measured formation enthalpies.", "A label such as W1 counts that element's sites, in the structure's order.", "The formation energy is relative to bcc Nb, W's fitted energy, black P (measured enthalpies usually start from red P or else from white P, which lies higher) and O₂'s fitted energy.", "The formation energy isn't corrected for spin–orbit coupling.", "The gap in r²SCAN+U may be too narrow, but a U on Mo or W can also open a gap in a crystal that is really a metal.", "The magnetic orders were compared without spin–orbit coupling, which is strong on W, and can change which is lowest.", "r²SCAN+U can choose the wrong magnetic order, or give one to a crystal that really has none.", "With a U, an order of the d orbitals can distort a crystal far more than it really does."], "caution": "Some of these results are doubtful; see the notes after them.", "values": {"formation_energy_eV_per_atom": -2.415, "energy_above_hull_meV_per_atom": 15, "band_gap_eV": 0.66, "gap_is_direct": false, "least_direct_gap_eV": 0.7, "density_g_per_cm3": 4.2, "volume_Å3_per_atom": 14.12, "magnetic_order": "ferromagnetic", "kind_of_order_is_decided_in_this_method": true, "net_moment_μB_per_formula_unit": 5.0, "band_gap_with_spin_orbit_eV": 0.49, "dimensions_of_bonding": 3, "is_polar": true, "nearest_neighbours_Å": {"P–O": 1.49, "W–O": 1.89, "Nb–O": 1.95}, "neighbours": {"Nb": "6 O at 1.95 to 2.00 Å [NbO₆ octahedron, angles 87 to 93°]", "W1 and W2": "6 O at 1.89 to 2.02 Å [WO₆ octahedron, angles 85 to 95°]", "W3": "6 O (3 at 2.09 and 3 at 2.10 Å) [WO₆ octahedron]", "P1, P2, P3, P4, P5 and P6": "4 O at 1.49 to 1.56 Å", "O1, O4, O6, O7, O8, O9, O10, O11, O12, O13, O14, O15, O16, O17, O19, O21, O23 and O24": "1 P at 1.49 to 1.56 Å and 1 W at 1.89 to 2.10 Å (P–O–W 143 to 160°)", "O2, O3, O5, O18, O20 and O22": "1 P at 1.54 to 1.56 Å and 1 Nb at 1.95 to 2.00 Å (P–O–Nb 150 to 154°)"}, "lowest_mixture_of_other_formulas": [{"formula": "WP2O7", "space_group": "P2_1", "share_of_atoms": 0.588, "formation_energy_eV_per_atom": -2.334, "structure_is_from": "the Materials Project"}, {"formula": "NbO(PO4)", "space_group": "P2_1/c", "share_of_atoms": 0.206, "formation_energy_eV_per_atom": -2.8, "structure_is_from": "the Materials Project"}, {"formula": "WO(PO4)", "space_group": "P2_12_12_1", "share_of_atoms": 0.206, "formation_energy_eV_per_atom": -2.329, "structure_is_from": "the Materials Project"}], "energy_above_that_mixture_meV_per_atom": 14, "lower_form_from_a_second_start": {"space_group": "P1", "cell": {"a": 8.704, "b": 8.678, "c": 8.863, "alpha": 61.11, "beta": 61.15, "gamma": 60.14}, "sites": [["Nb", "1a", -0.0019, 0.0011, 0.0017], ["W", "1a", 0.2183, 0.2078, 0.3567], ["W", "1a", 0.4953, 0.5057, 0.5039], ["W", "1a", 0.7149, 0.7106, 0.858], ["P", "1a", 0.1081, 0.8222, 0.6716], ["P", "1a", 0.3265, 0.6058, 0.1773], ["P", "1a", 0.3884, 0.1121, 0.6766], ["P", "1a", 0.6097, 0.8896, 0.1843], ["P", "1a", 0.8179, 0.3883, 0.6821], ["P", "1a", 0.8928, 0.3271, 0.1755], ["O", "1a", 0.072, 0.2831, 0.2009], ["O", "1a", 0.0855, 0.8653, 0.8331], ["O", "1a", 0.1651, 0.7936, 0.1396], ["O", "1a", 0.168, 0.9692, 0.4921], ["O", "1a", 0.2045, 0.1026, 0.8341], ["O", "1a", 0.2678, 0.449, 0.2198], ["O", "1a", 0.2678, 0.6315, 0.6698], ["O", "1a", 0.3774, 0.1292, 0.5028], ["O", "1a", 0.3569, 0.5867, 0.3462], ["O", "1a", 0.4168, 0.2845, 0.651], ["O", "1a", 0.4587, 0.0777, 0.1858], ["O", "1a", 0.5024, 0.6029, 0.0174], ["O", "1a", 0.5519, 0.9372, 0.7207], ["O", "1a", 0.5686, 0.7331, 0.3649], ["O", "1a", 0.6354, 0.8422, 0.028], ["O", "1a", 0.6368, 0.4253, 0.654], ["O", "1a", 0.7215, 0.365, 0.3407], ["O", "1a", 0.7967, 0.8992, 0.1543], ["O", "1a", 0.7981, 0.5644, 0.698], ["O", "1a", 0.8343, 0.2206, 0.8562], ["O", "1a", 0.8791, 0.4912, 0.0008], ["O", "1a", 0.9087, 0.1529, 0.153], ["O", "1a", 0.93, 0.8168, 0.6897], ["O", "1a", 0.9799, 0.3468, 0.5193]]}}, "structure": {"cell": {"a": 8.638, "b": 8.665, "c": 8.871, "alpha": 61.23, "beta": 61.58, "gamma": 60.24}, "sites": [["Nb", "1a", 0, 0, 0], ["W", "1a", 0.217, 0.2113, 0.3554], ["W", "1a", 0.4962, 0.5032, 0.5039], ["W", "1a", 0.7149, 0.7174, 0.8554], ["P", "1a", 0.1135, 0.8222, 0.6744], ["P", "1a", 0.3267, 0.6042, 0.1749], ["P", "1a", 0.3858, 0.1153, 0.6804], ["P", "1a", 0.6035, 0.8959, 0.1774], ["P", "1a", 0.8252, 0.3881, 0.6757], ["P", "1a", 0.889, 0.3273, 0.1797], ["O", "1a", 0.0755, 0.2609, 0.2162], ["O", "1a", 0.1034, 0.8549, 0.8363], ["O", "1a", 0.1636, 0.7939, 0.1456], ["O", "1a", 0.1813, 0.969, 0.4976], ["O", "1a", 0.2053, 0.1039, 0.8413], ["O", "1a", 0.2616, 0.4527, 0.2098], ["O", "1a", 0.2676, 0.6299, 0.6666], ["O", "1a", 0.3408, 0.1718, 0.5068], ["O", "1a", 0.3597, 0.5692, 0.3492], ["O", "1a", 0.4236, 0.2792, 0.6612], ["O", "1a", 0.4575, 0.0854, 0.2048], ["O", "1a", 0.5024, 0.6018, 0.0176], ["O", "1a", 0.5463, 0.9342, 0.694], ["O", "1a", 0.5679, 0.7326, 0.3509], ["O", "1a", 0.5964, 0.8851, 0.0176], ["O", "1a", 0.6373, 0.4357, 0.6504], ["O", "1a", 0.7262, 0.3501, 0.3527], ["O", "1a", 0.7955, 0.9, 0.1439], ["O", "1a", 0.8257, 0.5498, 0.694], ["O", "1a", 0.8459, 0.2092, 0.8409], ["O", "1a", 0.8813, 0.5017, 0.0197], ["O", "1a", 0.9024, 0.1618, 0.1447], ["O", "1a", 0.9288, 0.8327, 0.69], ["O", "1a", 0.9776, 0.3465, 0.5046]], "relaxed_in": "r²SCAN+U (U = 3 eV on W)", "before_relaxation": {"source": "a calculated one from the Materials Project", "space_group": "R3", "cell": {"a": 8.861, "c": 22.272}, "sites": [["Nb", "3a", 0, 0, 0], ["W", "3a", 0, 0, 0.2155], ["W", "3a", 0, 0, 0.5016], ["W", "3a", 0, 0, 0.7173], ["P", "9b", 0.0017, 0.286, 0.11], ["P", "9b", 0.0474, 0.6682, 0.2751], ["O", "9b", 0.0201, 0.826, 0.2654], ["O", "9b", 0.027, 0.8248, 0.5511], ["O", "9b", 0.0287, 0.1957, 0.0544], ["O", "9b", 0.0301, 0.2058, 0.7732], ["O", "9b", 0.1552, 0.474, 0.8338], ["O", "9b", 0.1552, 0.7014, 0.3307], ["O", "9b", 0.1624, 0.6916, 0.6156], ["O", "9b", 0.1701, 0.4669, 0.1171]]}}, "notes_on_the_results": {"notes": ["The crystal's relaxation began in space group R3 with 34 atoms in the primitive cell, and didn't keep that symmetry.", "Through its 6 O, Nb shares corners with 6 P. Through its 6 O, each W shares corners with 6 P. Through its 4 O, each P shares corners with 1 Nb and 3 W.", "Started from a learned potential's guess instead, DFT relaxes the crystal into another form, with space group P1 and 14.17 Å³ per atom, which is 15 meV per atom lower. That form is ferromagnetic, with moments of up to 0.93 μB within atomic spheres.", "Neighbours in that form: Nb has 6 O at 1.95 to 2.01 Å [NbO₆ octahedron]. W1 and W3 have 6 O at 1.98 to 2.07 Å [WO₆ octahedron, angles 86 to 95°]. W2 has 6 O at 1.90 to 2.01 Å [WO₆ octahedron, angles 86 to 92°]. P1, P2, P3, P4, P5 and P6 have 4 O at 1.49 to 1.56 Å. O1, O4, O6, O7, O8, O9, O10, O11, O12, O13, O14, O15, O16, O17, O19, O21, O23 and O24 have 1 P at 1.49 to 1.56 Å and 1 W at 1.90 to 2.07 Å (P–O–W 141 to 164°). O2, O3, O5, O18, O20 and O22 have 1 P at 1.53 to 1.56 Å and 1 Nb at 1.95 to 2.01 Å (P–O–Nb 148 to 161°).", "The other values and the later notes are of the crystal, and not of that form.", "The crystal lies 15 meV per atom above another structure of this formula, one from the Materials Project in space group P1 too but with its atoms arranged differently. That structure has a formation energy of −2.430 eV per atom and 14.2 Å³ per atom, and is listed with 34 atoms in its primitive cell. On its own mesh of k-points, that structure's gap is 1.0 eV in r²SCAN+U (a full calculation may find another magnetic order, and a gap that differs by about 1 eV).", "Occupations of the d shells' natural orbitals, out of 1 for each spin, with U = 3 eV on W: W1, majority 0.96, 0.35, 0.33, 0.29 × 2 and minority 0.34, 0.33, 0.25 × 2, 0.19; W2, majority 0.97, 0.35, 0.33, 0.31, 0.30 and minority 0.33, 0.32, 0.24 × 2, 0.18; W3, majority 0.97, 0.96, 0.95, 0.25 × 2 and minority 0.22 × 2, 0.09, 0.08 × 2.", "The electrons with a U may settle in several states, and this is the lowest that a search found in this cell. The orbitals with a U have less symmetry than the starting structure, and the atoms were free to follow.", "The band gap is indirect, from a point near k = (0.23, 0.03, 0.25) to the zone-boundary point k = (0.5, 0.5, 0). Both edges of the gap belong to the majority spin. The least direct gap within one spin lies at the zone-boundary point k = (0.5, 0.5, 0). Here k is in the reciprocal axes of the conventional cell."]}, "run_times": {"relaxation_and_ground_state": ["The learned potential PET-MAD, first guess at the structure, which DFT may not use (34 atoms): 28 s on 4 vCPUs (AMD EPYC).", "r²SCAN+U single point (34 atoms, 25 k-points, spin-polarised): 30 s on 16 vCPUs (AMD EPYC).", "r²SCAN+U search for the lowest filling of the orbitals, 5 runs (34 atoms, spin-polarised, light settings): from 79 s (8 k-points) to 27 min (9 k-points) on 4 vCPUs (AMD EPYC), summing to 61 min.", "r²SCAN+U search for the lowest filling of the orbitals (68 atoms, 4 k-points, spin-polarised, light settings): 49 s on 16 vCPUs (AMD EPYC).", "r²SCAN+U single point, 86 runs: from 13 s (34 atoms, 3×3×3 k-mesh, spin-polarised, light settings) to 5.8 min (68 atoms, 60 k-points, spin-polarised) on 16 vCPUs (AMD EPYC), summing to 94 min.", "r²SCAN+U single point (34 atoms, 3×3×3 k-mesh, light settings): 35 s on 4 vCPUs (AMD EPYC).", "r²SCAN+U relaxation, 12 runs: from 20 s (34 atoms, 98 k-points, 2 steps) to 14 min (68 atoms, 24 k-points, spin-polarised, 25 steps) on 16 vCPUs (AMD EPYC), summing to 51 min.", "r²SCAN+U single point with band energies, 4 runs (34 atoms, spin-polarised): from 37 s (3×3×3 k-mesh, bands at 13 k-points) to 3.3 min (108 k-points, bands at 161 k-points) on 16 vCPUs (AMD EPYC), summing to 8.0 min.", "r²SCAN+U+SOC single point with band energies, 2 runs (34 atoms, 3×3×3 k-mesh): 12 min (bands at 13 k-points) and 2.1 h (with a search for the band edges over many further k-points) on 16 vCPUs (AMD EPYC).", "Together these used 83 vCPU-hours."]}}